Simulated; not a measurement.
{"fragment": "CO", "formula": "CO", "covered_by": "AlCl*, 6 in the cell, or 6.6 a nm²", "face": "CoAl(110)", "about": "Part of a network of reactions for the thermal atomic layer deposition of CoAl on itself. The slab was cut from the crystal at rev-vdW-DF2's lattice (a = 2.839 Å), and is 6.2 Å thick, with its lowest 50% of atoms held and Al and Co outermost. It's the face that NiAl and RhAl have lowest in rev-vdW-DF2, and its surface energy is 5% above that of CoAl's own lowest, (210), at the middle of the film's range of chemical potentials. In rev-vdW-DF2's tests of this slab with Cl, CO and an adatom, a finer k-mesh than the energies' moved an energy of adsorption by up to 0.02 eV (0.8%), a wider cell (where the site was the same) by 0.006 eV (0.3%), and more held layers by 0.04 eV (1.9%), where the percentages are of those energies' mean size. The clean slab has no moment in rev-vdW-DF2, but r²SCAN+rVV10 has a magnetic state that is 41 meV an atom lower, which isn't used.", "method": "Plane-wave PAW DFT in our DFT code. rev-vdW-DF2 made the structures and vibrations, from starts that learned potentials proposed, and r²SCAN+rVV10, optB88-vdW and RPBE are single points on those structures. optB88-vdW is close kin to rev-vdW-DF2, so their agreement shows little. RPBE has no dispersion, so it binds large fragments too weakly, to the slab and to each other. A star marks what is adsorbed. Energies are electronic, with no zero-point energy unless they say so. PET-MAD ran with D3 dispersion. The slab is Al32Co32, with its lowest 32 atoms held, in a cell of 0.91 nm² by 22.5 Å, with a dipole correction. Its k-mesh is 2×2 shifted for structures and 3×3 shifted for energies, which are extrapolated from a Gaussian smearing of 0.2 eV. Each energy had a search for lower electronic states. rev-vdW-DF2's also tested for a magnet, and the other methods have spin only where it found one. In a bond or a structure the slab's atoms are marked (s) and the layer's (l), and z is from the slab's highest atom under the layer alone. Atoms count as bonded within 1.22 times the sum of their covalent radii plus 0.1 Å, and hollows of different stacking aren't told apart. Wavenumbers are with the slab held still, so by the reduced mass the stretch of a bond to one of its atoms is too low, by up to about half where that atom is much the lighter. The layer is held still too, so the stretch of a heavy atom's bond to one of its light atoms can be several times too low. The layer's copies are spectators, and whatever the equation names is added to them. Every structure has that same count, which stay whole on the slab but are arranged anew, and its energy is taken against the layer alone, as its own search arranged it, which needn't be the lowest way. What is added can squeeze the spectators into the rest of a small cell, which can cost more than on a wide face at this coverage. Only a metal atom that is added, bare or in a complex, may bond to spectators, and not if one of its ligands is their like. Any other bond to one counts as another species, and so as another step. Whether such a layer would form, or last at a process's temperature, isn't tested here.", "the_layer_alone_in_rev-vdW-DF2": {"copies_by_their_bonds": {"Al to 2 Al and 2 Co": 6}, "contacts_of_bonding_length_between_copies": {"Al–Cl": 6, "Al–Al": 4}}, "known_errors": ["Against 9 binding energies of H, O and small molecules on Ru, Rh and Ir, derived from measurements, the mean absolute error was 0.33 eV (29% of the mean size) in rev-vdW-DF2, 0.49 (43%) in r²SCAN+rVV10, 0.33 (29%) in optB88-vdW and 0.29 (25%) in RPBE. In rev-vdW-DF2, all of them were too strong. RPBE's error is mostly that of NH₃ and two alkanes, which it binds too weakly or not at all. In rev-vdW-DF2, 7 differences between them of over 0.2 eV (0.61 on average) were 25% off, and 100% had the right sign. So rev-vdW-DF2 missed our pass mark (0.2 eV and 25%, with differences under 50% off and 85% right in sign). Trends between faces are barely tested. No measured case had a halogen, a precursor or a large ligand, or was on Mo or a compound.", "That check is of clean faces. Among spectators only two values were checked, water's binding among O on Ru and CO's barrier to burning among O on Rh (with 0.44 of a layer, against the measured 0.5), and the mean absolute error was 0.18 eV (20% of the mean size) in rev-vdW-DF2, 0.33 (37%) in r²SCAN+rVV10, 0.18 (21%) in optB88-vdW and 0.27 (30%) in RPBE. These are too few for a pass.", "A lower arrangement may exist. A fragment that is no step's reactant has seldom had such a start.", "Of 161 random states and tops on covered faces, a search twice as long from another seed found one lower by over 0.1 eV for 29 (18%), by 1.12 eV at most, and only a higher one for 25. It found one for 1 of the 2 that had none.", "In 14 random cases with no spin in the narrower cells, VASP's r²SCAN+rVV10 gave the saddles' heights over their two ends within 0.008 eV of this program's on average (1.0% of their mean size), and 0.04 eV at worst."], "search": "The learned potential PET-MAD relaxed 64 starts, and then 32 changes to the lowest. Some were set aside, as it bonded to a spectator (7 starts); a spectator broke up (7 starts); a spectator rose out of contact with the slab (1 start). Another learned potential relaxed the lowest again. DFT relaxed 3 of the proposed structures.", "reaction": "CO(g) → CO*", "its_energy_eV": {"covered": {"rev-vdW-DF2": -2.19, "r²SCAN+rVV10": -2.42, "optB88-vdW": -2.14, "RPBE": -1.63, "range": "0.79 eV, 38% of their mean size (0.28 eV without RPBE)", "signs": "agree"}, "clean": {"rev-vdW-DF2": -2.3, "r²SCAN+rVV10": -2.53, "optB88-vdW": -2.23, "RPBE": -1.9}}, "rise_from_the_clean_face_eV": {"rev-vdW-DF2": 0.11, "r²SCAN+rVV10": 0.1, "optB88-vdW": 0.09, "RPBE": 0.26, "range": "0.17 eV, 121% of their mean size (0.02 eV without RPBE)", "signs": "agree"}, "in_rev-vdW-DF2": {"bonded": "C to 1 Co", "bonded_on_the_clean_face": "C to 1 Co", "bonds_to_the_slab_Å": {"C1–Co(s)": [1.73]}, "own_bonds_Å": {"C1–O2": 1.17}, "bader_charge_e": -0.35, "bader_charges_e": {"C1": 0.78, "O2": -1.13}, "work_function_eV": {"the_layer_alone": 4.66, "with_it": 4.72}, "wavenumbers_cm-1": "62 100 442 446 459 1929", "to_the_nearest_spectators_Å": ["O2–Cl(l) 3.43", "O2–Cl(l) 3.43", "C1–Al(l) 4.10"], "structure_Å": "C1 0.00 0.00 1.68; O2 0.00 0.00 2.84; Co(s) 0.00 0.00 -0.05; Cl(l) -2.75 1.93 3.53; Cl(l) 2.74 -1.95 3.53; Al(l) 2.37 3.35 1.75"}, "run_times": ["a search for a fragment's layers with the learned potential PET-MAD (84 atoms): 1,362 s on 16 vCPUs (AMD EPYC).", "anneals by molecular dynamics, and relaxations with a learned potential, and not DFT (76 atoms): 79 s on one shared H100.", "relaxations with a learned potential, and not DFT, 2 runs (76 to 78 atoms): 1 to 2 s each on one shared H100.", "rev-vdW-DF2 relaxation of a slab in our DFT code, 7 runs (76 to 78 atoms): 34 to 97 s each on 16 vCPUs (AMD EPYC, Intel Xeon).", "rev-vdW-DF2 single point on a slab in our DFT code, with a search for lower electronic states, 3 runs (76 to 78 atoms): 43 to 883 s each on 16 vCPUs (AMD EPYC, Intel Xeon).", "a search for a fragment's poses with the learned potential PET-MAD (66 atoms): 121 s on 16 vCPUs (AMD EPYC).", "a search for a fragment's poses among spectators with the learned potential PET-MAD (78 atoms): 299 s on 16 vCPUs (AMD EPYC).", "r²SCAN+rVV10 single point on a slab in our DFT code, with a search for lower electronic states, 2 runs (76 to 78 atoms): 124 to 209 s each on 16 vCPUs (AMD EPYC, Intel Xeon).", "optB88-vdW single point on a slab in our DFT code, with a search for lower electronic states, 2 runs (76 to 78 atoms): 55 to 89 s each on 16 vCPUs (AMD EPYC, Intel Xeon).", "RPBE single point on a slab in our DFT code, with a search for lower electronic states, 2 runs (76 to 78 atoms): 18 to 39 s each on 16 vCPUs (AMD EPYC).", "rev-vdW-DF2 force constants of an adsorbate by finite differences in our DFT code (78 atoms): 245 s on 16 vCPUs (Intel Xeon)."]}